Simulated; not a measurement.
{"formula": "Rb3HfS3", "space_group": "C2/m", "property": "refractive index and optical absorption", "method": {"name": "r²SCAN+rVV10 by independent particles, moved to HSE06's gap, without excitons, local fields, phonons or spin–orbit coupling", "program": "dft", "known_error": "In our tests on 54 crystals with direct gaps over 1.2 eV, it missed the refractive index measured below the gap by 3% on average, while Abbe numbers were about a quarter too high, and absorption near the edge was often only half the measured."}, "notes": ["Coordinates of k are in the reciprocal axes of the conventional cell."], "caution": "Some of these results are doubtful; see the notes after them.", "values": {"refractive_index_at_long_wavelengths": 2.38, "electronic_permittivity": 5.67, "refractive_index_at_589_nm": 1.96, "refractive_index_at_589_nm_by_polarisation": {"at 15° from a": 1.44, "along b": 2.03, "at 27° from c": 2.35}, "birefringence_at_long_wavelengths": 0.884, "birefringence_at_589_nm": 0.913, "abbe_number": null, "onset_of_direct_absorption_at_1_per_μm_eV": 0.96, "onset_above_band_gap_eV": 0.22, "onset_of_direct_absorption_at_10_per_μm_eV": 1.11, "direct_absorption_at_589_nm_per_μm": 5.3, "efficiency_of_an_ideal_solar_cell_0.5_μm_thick_by_direct_absorption_percent": 20.9}, "structure": {"cell": {"a": 8.959, "b": 13.272, "c": 7.886, "beta": 102.1}, "sites": [["Rb", "4g", 0, 0.1722, 0], ["Rb", "4h", 0, 0.2656, 0.5], ["Rb", "4i", 0.3857, 0, 0.1535], ["Hf", "4i", 0.1703, 0, 0.6402], ["S", "4i", 0.0939, 0, 0.3177], ["S", "8j", 0.2063, 0.3531, 0.2227]], "relaxed_in": "r²SCAN+rVV10", "starting_structure": "a guess, made by putting other elements into a known structure and scaling its cell"}, "ground_state": {"method": "r²SCAN+rVV10", "program": "dft", "energy_above_hull_meV_per_atom": 56, "magnetic_order": "none"}, "notes_on_the_results": {"notes": ["Every transition is moved up by 0.24 eV, which makes the least direct gap 0.96 eV, as in HSE06. The band gap in HSE06 is 0.74 eV, and without phonons nothing is absorbed between the two.", "The transition across r²SCAN+rVV10's least direct gap, at a point near k = (0.36, 0, 0.05), is weak: its Kane energy 2|p|²/m is 0.53 eV, as a mean over polarisations. No transition at that point up to 3.0 eV higher has a mean Kane energy of 1 eV.", "Some polarisation reaches 1 per μm at 0.96 eV, and at 1.14 eV all of them do, a spread of 0.18 eV. The first polarisation lies nearly perpendicular to the bc plane and the last along b, 90° apart.", "Up to 8 eV, the mean ε₂, smoothed by 0.1 eV, has 5 peaks, of which the lowest in energy and the most prominent are 6.9 at 1.2 eV, 1.6 at 3.2 eV, 4.9 at 5.7 eV and 4.0 at 7.3 eV.", "Light of 589 nm lies above the direct gap, so the index there is the real part of a complex one, which we haven't tested and which can change fast with the wavelength. The mean index rises by 0.0762 from 656 to 486 nm, for an Abbe number of 12.7, which doesn't count, since the crystal absorbs at or near those wavelengths.", "Sunlight (AM1.5G) offers 58.5 mA/cm² above the band gap of 0.74 eV, of which a film 500 nm thick on a mirror, with no reflection at its front, absorbs 49.9 by direct transitions. With only the radiative loss of a perfect absorber with that gap, a film's efficiency would be 20.9%.", "The onsets share the error of HSE06's gap. In our tests on 27 semiconductors to which it gave under 1 eV, HSE06 missed the measured gap by 0.2 eV on average.", "The remaining notes are on the crystal's structure and ground state.", "At its size, the gap in r²SCAN+rVV10 is typically 20 to 40% too narrow, by our tests, and can be under half the real one."]}, "run_times": {"this_property": ["HSE06 single point with band energies (14 atoms, 36 k-points, bands at 5 k-points): 35 s on 32 vCPUs (Intel Xeon).", "r²SCAN+rVV10 single point with independent-particle optics (14 atoms, 80 k-points, 161 bands, k·p interpolation between the k-points): 44 s on 16 vCPUs (Intel Xeon).", "r²SCAN+rVV10 single point with independent-particle optics (14 atoms, 80 k-points, 1 k-point for the optics, 34 empty bands): 12 s on 16 vCPUs (AMD EPYC).", "Together these used 34 vCPU-minutes."]}}